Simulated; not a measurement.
{"material": "amorphous SiO₂/largely crystalline HfO₂ with an oxide layer of 75% U and 25% B", "family": "dipole layers between amorphous silica and largely crystalline hafnia", "design": {"dopant": "U", "codopant": "B", "share": 25}, "added_cations_1e14_per_cm2": {"B": 1.81, "U": 5.44}, "method": "Learned potentials made this structure. NEP89 quenched the two films, and PET-MAD relaxed them, and then, with every mass set to 25 u, melted the middle of the stack at 5000 K, held it at 3200 K for 4.5 ps, cooled it to 1400 K in 9 ps and then to 100 K, and relaxed it. r²SCAN at 500 eV (PAW, Γ point, dipole correction) then relaxed it for up to 12 steps, towards 0.12 eV/Å. Atoms tagged 0 stayed where the potentials put them, and those tagged 2 moved as one body. The undoped stacks' and crystalline oxides' values were calculated beforehand in the DFT code, with the same PAW files. A threshold shift is the vacuum step of a blank, which is the same stack with a layer of HfO₂, less this stack's.", "check_against_measurements": "This method missed its check: for six elements, differences between mean shifts were 0.32 V off, where 0.25 was allowed and predicting no change gives 0.44. That supports a large change's direction, and not its size. The other quantities are unchecked. No measured shift was compared for B. No measured shift was compared for U.", "limits": "There is no silicon channel, gate metal or fixed charge, and the layer was put at the interface by hand. The potentials have no explicit long-range electrostatics. PET-MAD's energies favour large dipoles more than r²SCAN's do, so it probably exaggerates differences between layers. The slab's free faces can set its gap. The melt's height is fixed by an assumed volume for each oxide, which the added thickness mostly repeats.", "note": "This is one small glass. Its step scatters from glass to glass by 0.6 to 1.2 V, depending on the layer, so only the mean of many is a prediction. A state's shares are as the DFT code divides it among the atoms, and another division would give other shares.", "zero_of_the_shifts": "The blank only adds HfO₂ to HfO₂, which should shift nothing, yet its vacuum step lies 0.26 ± 0.05 V from that of the stack with no layer, for an unknown cause. So the zero of these shifts is unsure by about that much, and those from the blank were mostly more negative than the measured ones.", "threshold_shift_of_all_cells_V": {"mean": -0.336, "standard_error": 0.064, "cells": 117, "mean_from_the_stack_with_no_layer": -0.076}, "r2SCAN": {"vacuum_step_hafnia_less_silica_eV": -1.447, "slab_gap_eV": 1.347, "highest_filled_state_shares": {"Si": 0.0, "O": 0.93, "Hf": 0.07, "U": 0.0, "B": 0.0}, "lowest_empty_state_shares": {"Si": 0.0, "O": 0.11, "Hf": 0.0, "U": 0.89, "B": 0.0}, "threshold_shift_V": -0.062, "largest_force_left_eV_per_angstrom": 0.12, "dopants": {"B": {"effective_coordination_number": 2.95, "oxygen_bond_angstrom": 1.368, "share_of_its_oxygens_on_Si": 0.33, "share_of_its_oxygens_on_Hf": 0.5}, "U": {"effective_coordination_number": 4.8, "oxygen_bond_angstrom": 2.036, "share_of_its_oxygens_on_Si": 0.24, "share_of_its_oxygens_on_Hf": 0.44}}, "Si_O_Si_bridges": 42, "oxygens_on_one_Si": 12, "O_O_bonds": 0}, "structure_from_the_learned_potentials": {"cell_angstrom": [10.5, 10.5, 30.0], "elements": "Si O O O O O O Si O Si O O Si O Si Si O O O O O O O Si O Si Si Si O Si O O Si O Si O O O Si Si O O O O O O Si Si O O O O O O Si Si O O O O O Si Si O O O O Si O Si O Si O Hf Hf O Hf Hf Hf O O Hf Hf O O Hf Hf O Hf O O O O O O O Hf O Hf Hf O O O Hf O O O O O O Hf O O Hf O O O Hf O O O Hf O O O Hf O Hf O O O O O O O Hf Hf O Hf Hf O O O O O U O U O O U O O O B O O O O B O U O O O O U O O U O O O", "tags": "00010101010100010110011010101001110000010110100111100011001011001011111012222121222122121121212221111221221122111111122222211221112121211221211111111111111111111111111111111", "positions_angstrom": [[4.192, 7.309, 6.255], [10.113, 2.678, 6.931], [5.676, 0.878, 5.133], [7.939, 4.215, 17.507], [7.445, 2.252, 6.638], [4.451, 4.842, 12.111], [2.158, 2.069, 6.41], [3.456, 8.71, 10.958], [2.629, 6.923, 6.028], [3.447, 1.22, 11.922], [1.363, 6.406, 8.356], [2.311, 8.18, 9.94], [7.486, 5.762, 8.589], [6.693, 7.176, 8.476], [5.198, 10.013, 5.952], [8.377, 0.342, 9.834], [8.448, 8.192, 6.388], [7.705, 5.072, 9.982], [9.562, 0.281, 10.971], [10.499, 6.681, 5.988], [5.989, 3.708, 5.265], [3.9, 3.51, 9.776], [2.468, 5.574, 10.583], [3.377, 1.341, 7.205], [2.093, 0.034, 15.788], [1.363, 6.176, 6.728], [9.834, 0.063, 12.578], [5.959, 2.256, 6.015], [5.167, 6.724, 13.968], [1.162, 3.162, 7.091], [6.44, 9.789, 6.973], [6.713, 1.159, 13.362], [1.586, 6.735, 9.894], [1.909, 10.237, 18.702], [8.837, 1.728, 7.236], [5.156, 6.067, 5.896], [8.263, 9.516, 8.792], [6.666, 4.734, 7.635], [5.213, 7.354, 9.093], [6.532, 1.149, 14.982], [4.788, 8.552, 5.349], [7.289, 3.065, 11.625], [4.912, 5.88, 9.704], [4.737, 2.256, 7.115], [7.028, 0.621, 10.718], [1.644, 3.34, 8.647], [6.424, 5.077, 6.041], [6.49, 1.675, 11.854], [2.737, 6.472, 15.147], [4.901, 1.876, 11.672], [3.07, 8.079, 12.395], [8.926, 6.031, 7.906], [8.643, 1.626, 8.843], [3.774, 10.405, 6.621], [5.56, 5.334, 13.219], [7.793, 4.582, 11.501], [4.245, 7.67, 7.853], [7.83, 5.786, 5.541], [4.923, 8.389, 10.297], [1.404, 4.589, 6.405], [9.774, 1.32, 13.603], [10.268, 6.057, 12.116], [8.938, 6.659, 6.395], [8.978, 0.225, 6.623], [1.662, 2.691, 14.78], [2.813, 1.052, 8.702], [9.348, 4.751, 11.911], [2.646, 2.477, 9.582], [2.298, 2.068, 11.112], [3.951, 4.924, 10.578], [6.919, 5.622, 12.357], [8.029, 9.513, 7.181], [9.888, 4.209, 15.06], [9.488, 1.396, 24.44], [4.24, 9.229, 23.339], [0.742, 7.79, 24.864], [5.989, 1.394, 24.441], [9.584, 0.002, 20.526], [9.488, 6.645, 24.439], [7.558, 7.834, 14.226], [2.49, 8.113, 23.047], [7.738, 9.232, 23.342], [2.49, 6.642, 24.436], [6.202, 5.906, 16.341], [0.736, 5.349, 24.806], [0.739, 3.978, 23.338], [0.528, 2.735, 19.162], [7.734, 5.352, 24.813], [2.379, 10.38, 20.621], [9.201, 6.668, 18.928], [7.74, 2.544, 24.866], [0.832, 1.369, 20.595], [5.99, 2.864, 23.051], [7.835, 7.091, 21.38], [7.74, 7.793, 24.867], [4.238, 7.79, 24.865], [7.738, 3.982, 23.341], [0.634, 2.395, 17.155], [2.775, 5.61, 20.714], [5.816, 0.035, 20.68], [6.304, 1.931, 20.141], [2.489, 2.862, 23.046], [4.237, 2.541, 24.865], [9.82, 2.195, 15.409], [7.734, 0.103, 24.815], [9.477, 0.143, 22.856], [5.996, 9.35, 19.093], [4.166, 9.194, 14.536], [0.742, 2.54, 24.864], [2.485, 0.138, 22.854], [7.69, 3.197, 19.322], [3.499, 1.859, 17.794], [0.886, 6.152, 20.892], [4.294, 2.919, 19.588], [4.333, 4.183, 21.167], [7.452, 4.548, 20.831], [0.855, 8.177, 15.013], [0.74, 9.228, 23.338], [9.488, 8.117, 23.051], [5.984, 0.142, 22.855], [0.736, 0.1, 24.808], [4.239, 3.98, 23.338], [2.486, 5.388, 22.854], [0.698, 9.364, 21.25], [6.397, 6.933, 19.001], [5.989, 6.642, 24.44], [5.983, 5.391, 22.853], [9.423, 5.943, 20.696], [5.228, 1.94, 15.592], [9.045, 1.672, 19.372], [4.24, 0.099, 24.81], [5.9, 4.183, 14.275], [5.99, 8.115, 23.052], [4.159, 9.442, 21.266], [9.477, 5.392, 22.854], [6.071, 3.838, 16.254], [6.152, 6.252, 20.954], [9.489, 2.866, 23.051], [2.489, 1.393, 24.438], [7.954, 6.261, 17.516], [4.239, 5.348, 24.809], [9.736, 4.085, 19.808], [9.799, 9.467, 18.851], [1.255, 5.277, 16.769], [7.745, 2.123, 15.628], [2.406, 9.402, 13.939], [9.466, 7.12, 13.094], [2.812, 2.159, 16.094], [2.277, 3.705, 19.634], [9.968, 0.181, 16.356], [5.942, 8.045, 15.422], [3.442, 10.287, 11.182], [3.932, 4.106, 16.37], [6.511, 10.106, 15.442], [8.601, 8.155, 13.416], [0.97, 5.667, 13.127], [8.753, 9.425, 13.016], [4.516, 7.939, 16.735], [4.246, 6.83, 21.102], [6.464, 8.248, 18.508], [9.324, 6.809, 16.155], [0.314, 6.047, 15.085], [3.918, 1.224, 20.445], [3.536, 5.853, 18.737], [5.744, 3.554, 18.338], [0.189, 6.752, 10.73], [0.602, 9.392, 17.238], [3.13, 0.958, 13.462], [1.67, 7.848, 17.594], [3.184, 6.131, 16.91], [7.741, 9.93, 21.169], [0.814, 9.88, 12.77], [7.169, 8.251, 17.296]]}, "structure_after_r2SCAN": {"cell_angstrom": [10.5, 10.5, 30.0], "elements": "Si O O O O O O Si O Si O O Si O Si Si O O O O O O O Si O Si Si Si O Si O O Si O Si O O O Si Si O O O O O O Si Si O O O O O O Si Si O O O O O Si Si O O O O Si O Si O Si O Hf Hf O Hf Hf Hf O O Hf Hf O O Hf Hf O Hf O O O O O O O Hf O Hf Hf O O O Hf O O O O O O Hf O O Hf O O O Hf O O O Hf O O O Hf O Hf O O O O O O O Hf Hf O Hf Hf O O O O O U O U O O U O O O B O O O O B O U O O O O U O O U O O O", "tags": "00010101010100010110011010101001110000010110100111100011001011001011111012222121222122121121212221111221221122111111122222211221112121211221211111111111111111111111111111111", "positions_angstrom": [[4.192, 7.309, 6.255], [10.113, 2.678, 6.931], [5.676, 0.878, 5.133], [7.945, 3.852, 17.432], [7.445, 2.252, 6.638], [4.503, 4.728, 12.048], [2.158, 2.069, 6.41], [3.464, 8.666, 10.939], [2.629, 6.923, 6.028], [3.408, 1.157, 11.93], [1.363, 6.406, 8.356], [2.303, 8.118, 9.966], [7.486, 5.762, 8.589], [6.693, 7.176, 8.476], [5.198, 10.013, 5.952], [8.354, 0.324, 9.806], [8.448, 8.192, 6.388], [7.669, 5.04, 9.975], [9.51, 0.199, 10.958], [10.499, 6.681, 5.988], [5.989, 3.708, 5.265], [3.928, 3.458, 9.739], [2.49, 5.501, 10.566], [3.377, 1.341, 7.205], [2.032, -0.2, 15.698], [1.363, 6.176, 6.728], [9.845, -0.171, 12.51], [5.959, 2.256, 6.015], [5.222, 6.509, 13.935], [1.162, 3.162, 7.091], [6.44, 9.789, 6.973], [6.719, 0.918, 13.266], [1.599, 6.666, 9.9], [1.849, 9.694, 18.534], [8.837, 1.728, 7.236], [5.156, 6.067, 5.896], [8.263, 9.516, 8.792], [6.666, 4.734, 7.635], [5.213, 7.354, 9.093], [6.518, 0.896, 14.878], [4.788, 8.552, 5.349], [7.281, 2.921, 11.57], [4.909, 5.88, 9.696], [4.737, 2.256, 7.115], [6.963, 0.535, 10.628], [1.644, 3.34, 8.647], [6.424, 5.077, 6.041], [6.458, 1.547, 11.802], [2.726, 6.186, 15.059], [4.87, 1.791, 11.694], [3.165, 7.977, 12.378], [8.926, 6.031, 7.906], [8.643, 1.626, 8.843], [3.774, 10.405, 6.621], [5.612, 5.114, 13.178], [7.82, 4.423, 11.439], [4.245, 7.67, 7.853], [7.83, 5.786, 5.541], [4.936, 8.397, 10.289], [1.404, 4.589, 6.405], [9.733, 1.038, 13.584], [10.308, 5.802, 12.08], [8.938, 6.659, 6.395], [8.978, 0.225, 6.623], [1.538, 2.489, 14.684], [2.813, 1.052, 8.702], [9.4, 4.515, 11.767], [2.643, 2.462, 9.581], [2.296, 2.052, 11.12], [3.979, 4.87, 10.534], [7.011, 5.425, 12.4], [8.029, 9.513, 7.181], [9.818, 3.977, 15.013], [9.43, 0.81, 24.303], [4.182, 8.643, 23.202], [0.684, 7.204, 24.726], [5.931, 0.808, 24.304], [9.531, -0.495, 20.406], [9.43, 6.059, 24.302], [7.649, 7.604, 14.265], [2.432, 7.526, 22.91], [7.68, 8.646, 23.205], [2.432, 6.056, 24.299], [6.239, 5.576, 16.241], [0.678, 4.763, 24.669], [0.681, 3.392, 23.2], [0.501, 2.255, 19.094], [7.676, 4.766, 24.675], [2.337, 9.838, 20.514], [9.179, 6.233, 18.88], [7.682, 1.958, 24.729], [0.807, 0.85, 20.479], [5.932, 2.278, 22.914], [7.751, 6.537, 21.288], [7.683, 7.207, 24.73], [4.181, 7.204, 24.728], [7.68, 3.396, 23.203], [0.632, 2.039, 17.052], [2.717, 5.09, 20.608], [5.752, -0.457, 20.565], [6.238, 1.44, 19.979], [2.432, 2.276, 22.908], [4.179, 1.955, 24.728], [9.793, 1.908, 15.363], [7.676, -0.484, 24.678], [9.419, -0.444, 22.718], [5.886, 8.872, 18.984], [4.173, 8.99, 14.572], [0.684, 1.954, 24.727], [2.427, -0.448, 22.717], [7.654, 2.712, 19.186], [3.42, 1.524, 17.628], [0.848, 5.692, 20.791], [4.287, 2.412, 19.456], [4.314, 3.661, 21.026], [7.414, 3.992, 20.717], [0.906, 8.03, 14.88], [0.682, 8.642, 23.201], [9.43, 7.53, 22.914], [5.927, -0.445, 22.718], [0.678, -0.487, 24.67], [4.181, 3.393, 23.201], [2.428, 4.802, 22.716], [0.63, 8.835, 21.09], [6.394, 6.472, 18.886], [5.932, 6.056, 24.302], [5.925, 4.805, 22.716], [9.391, 5.441, 20.623], [5.196, 1.642, 15.477], [9.018, 1.194, 19.26], [4.182, -0.487, 24.673], [5.863, 3.907, 14.184], [5.932, 7.529, 22.914], [4.099, 8.922, 21.122], [9.419, 4.806, 22.717], [6.095, 3.523, 16.161], [6.089, 5.68, 20.829], [9.431, 2.28, 22.914], [2.432, 0.806, 24.301], [7.986, 5.889, 17.434], [4.181, 4.762, 24.672], [9.718, 3.597, 19.723], [9.76, 9.06, 18.646], [1.344, 4.781, 16.592], [7.704, 1.878, 15.547], [2.406, 9.232, 13.892], [9.513, 6.791, 13.142], [2.761, 1.936, 15.94], [2.231, 3.216, 19.564], [9.901, -0.128, 16.218], [5.947, 7.83, 15.375], [3.37, 10.231, 11.183], [3.931, 3.808, 16.244], [6.566, 9.856, 15.358], [8.67, 7.871, 13.409], [0.979, 5.325, 13.097], [8.846, 9.097, 12.894], [4.54, 7.617, 16.725], [4.2, 6.295, 21.003], [6.42, 7.79, 18.426], [9.463, 6.563, 16.156], [0.377, 5.725, 15.052], [3.846, 0.698, 20.248], [3.498, 5.399, 18.631], [5.728, 3.108, 18.203], [0.222, 6.633, 10.771], [0.539, 9.019, 17.072], [3.113, 0.83, 13.481], [1.6, 7.332, 17.325], [3.212, 5.824, 16.824], [7.69, 9.422, 20.998], [0.871, 9.743, 12.623], [7.172, 7.883, 17.235]]}, "run_times": ["melt and quench of 2 cells with the learned potential PET-MAD, 64 runs (173 atoms): 2,401 to 6,276 s each on 4 vCPUs (AMD EPYC, Intel Xeon).", "r²SCAN relaxation, 126 runs (173 atoms): 574 to 7,458 s each on 16 vCPUs (AMD EPYC, Intel Xeon).", "HSE06 single point, 4 runs (173 atoms): 693 to 2,666 s each on 16 vCPUs (AMD EPYC, Intel Xeon)."]}